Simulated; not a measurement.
{"formula": "Ba2InSbAs", "space_group": "P2_1/m", "property": "band gap", "method": {"name": "HSE06, without phonons or spin–orbit coupling", "program": "dft", "known_error": "In our tests HSE06 closed several narrow gaps, of up to 0.3 eV, and an optical one of 0.75 eV. A zero can also be false where the real crystal has a lower symmetry."}, "values": {"band_gap_eV": 0.0, "band_gap_with_spin_orbit_eV": null}, "structure": {"cell": {"a": 8.29, "b": 4.619, "c": 10.133, "beta": 110.36}, "sites": [["Ba", "2e", 0.1478, 0.25, 0.3883], ["Ba", "2e", 0.2499, 0.25, 0.9811], ["In", "2e", 0.5146, 0.25, 0.676], ["Sb", "2e", 0.6861, 0.25, 0.2816], ["As", "2e", 0.839, 0.25, 0.8291]], "relaxed_in": "r²SCAN+rVV10", "starting_structure": "a calculated one from the Alexandria database"}, "ground_state": {"method": "r²SCAN+rVV10", "program": "dft", "energy_above_hull_meV_per_atom": 93, "band_gap_eV": 0.0, "band_gap_with_spin_orbit_eV": 0.0, "magnetic_order": "none"}, "notes_on_the_results": {"notes": ["HSE06 with spin–orbit coupling wasn't run, since so plain a metal would have no gap with it either."]}, "run_times": {"this_property": ["HSE06 single point with band energies (10 atoms, 50 k-points, bands at 11 k-points): 35 s on 16 vCPUs (AMD EPYC)."]}}